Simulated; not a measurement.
{"material": "amorphous SiO₂/largely crystalline HfO₂ with an oxide layer of Yb", "family": "dipole layers between amorphous silica and largely crystalline hafnia", "design": {"dopant": "Yb", "codopant": null, "share": 50}, "added_cations_1e14_per_cm2": {"Yb": 7.26}, "method": "Learned potentials made this structure. NEP89 quenched the two films, and PET-MAD relaxed them, and then, with every mass set to 25 u, melted the middle of the stack at 5000 K, held it at 3200 K for 4.5 ps, cooled it to 1400 K in 9 ps and then to 100 K, and relaxed it. r²SCAN in VASP at 420 eV (PAW, Γ point, dipole correction) then relaxed it for up to 12 steps, towards 0.12 eV/Å. Atoms tagged 0 stayed where the potentials put them, and those tagged 2 moved as one body. A threshold shift is the vacuum step of a blank, which is the same stack with a layer of HfO₂, less this stack's. The learned potential is poor for open 4f shells, so it melted Lu in place of Yb, and only the DFT relaxation tells the two apart. There Yb is trivalent, with its 4f electrons held in the core, so their levels are left out of the gap. Our DFT code has no PAW file of Eu, Gd or Yb with 4f in the core, so VASP calculated these cells. The undoped ones are our DFT code's.", "check_against_measurements": "This method missed its check: for six elements, differences between mean shifts were 0.32 V off, where 0.25 was allowed and predicting no change gives 0.44. That supports a large change's direction, and not its size. The other quantities are unchecked. No measured shift was compared for Yb.", "limits": "There is no silicon channel, gate metal or fixed charge, and the layer was put at the interface by hand. The potentials have no explicit long-range electrostatics. PET-MAD's energies favour large dipoles more than r²SCAN's do, so it probably exaggerates differences between layers. The slab's free faces can set its gap. The melt's height is fixed by an assumed volume for each oxide, which the added thickness mostly repeats.", "note": "This is one small glass. Its step scatters from glass to glass by 0.6 to 1.2 V, depending on the layer, so only the mean of many is a prediction. A state's shares are of its weight inside VASP's PAW spheres, and another division would give other shares.", "zero_of_the_shifts": "The blank only adds HfO₂ to HfO₂, which should shift nothing, yet its vacuum step lies 0.26 ± 0.05 V from that of the stack with no layer, for an unknown cause. So the zero of these shifts is unsure by about that much, and those from the blank were mostly more negative than the measured ones.", "threshold_shift_of_all_cells_V": {"mean": -0.272, "standard_error": 0.088, "cells": 127, "mean_from_the_stack_with_no_layer": -0.004}, "r2SCAN": {"vacuum_step_hafnia_less_silica_eV": -3.197, "slab_gap_eV": 2.244, "highest_filled_state_shares": {"O": 0.97, "Si": 0.01, "Hf": 0.0, "Yb": 0.02}, "lowest_empty_state_shares": {"O": 0.14, "Si": 0.0, "Hf": 0.86, "Yb": 0.0}, "threshold_shift_V": 1.253, "largest_force_left_eV_per_angstrom": 0.08, "dopants": {"Yb": {"effective_coordination_number": 5.53, "oxygen_bond_angstrom": 2.219, "share_of_its_oxygens_on_Si": 0.47, "share_of_its_oxygens_on_Hf": 0.56}}, "Si_O_Si_bridges": 41, "oxygens_on_one_Si": 14, "O_O_bonds": 0}, "structure_from_the_learned_potentials": {"cell_angstrom": [10.5, 10.5, 29.0], "elements": "O O O O O Si Si O Si Si Si Si O O O O O O Si O O O Si O Si Si O Si Si O O O O O O Si O O O O Si O O O O Si Si Si O O O Si Si Si O O O O O O O Si O O O Si O O Si Si O O Hf Hf O Hf Hf O Hf O O O O O Hf O O O O Hf O O Hf Hf Hf Hf Hf O Hf O O Hf Hf O O O O O O O O Hf O O Hf O Hf O O O O O Hf O O Hf O O O O O Hf O O O O Hf O Hf O O O Hf O Yb Yb O O Yb Yb O O O Yb O Yb O O Yb O O Yb O O", "tags": "11100010101011010011110001001100010111001110101101010011110111000111000021212112221112111112212111112221211122222222222121111112212221112112122211111111111111111111", "positions_angstrom": [[7.846, 0.694, 10.049], [0.873, 7.95, 9.461], [9.875, 6.978, 12.469], [3.056, 2.138, 5.267], [9.836, 2.84, 7.56], [6.588, 8.017, 8.516], [8.507, 6.754, 13.317], [6.633, 6.939, 7.312], [2.961, 9.967, 10.082], [5.746, 5.693, 6.824], [5.953, 3.348, 11.305], [9.728, 3.36, 6.005], [8.18, 5.248, 13.824], [2.968, 8.681, 10.983], [7.892, 8.933, 8.362], [6.869, 9.668, 14.547], [4.562, 0.267, 6.434], [6.863, 2.815, 7.5], [6.132, 6.534, 11.391], [1.535, 0.204, 10.712], [8.095, 0.131, 12.691], [6.436, 7.288, 9.963], [1.737, 2.535, 6.1], [1.404, 1.349, 7.177], [3.181, 6.99, 6.68], [1.768, 6.673, 9.197], [0.522, 5.616, 8.509], [4.098, 9.515, 7.301], [0.933, 1.697, 11.051], [2.984, 4.833, 12.882], [2.936, 9.624, 8.452], [5.341, 8.984, 8.19], [10.031, 4.957, 6.13], [2.935, 0.842, 12.959], [1.696, 6.51, 6.279], [4.176, 1.208, 12.069], [4.053, 0.619, 10.536], [2.159, 7.236, 12.938], [3.284, 7.019, 8.314], [5.412, 4.876, 8.186], [5.546, 9.68, 15.393], [0.546, 2.124, 9.554], [6.356, 4.903, 11.304], [1.871, 3.975, 6.869], [5.492, 0.582, 12.826], [6.883, 3.196, 5.905], [1.805, 3.81, 13.316], [6.912, 1.219, 13.107], [3.531, 8.483, 6.178], [4.604, 6.664, 11.876], [0.426, 2.668, 5.145], [3.047, 6.231, 12.023], [5.512, 3.273, 8.3], [0.095, 1.511, 8.132], [2.305, 5.97, 10.584], [7.172, 7.189, 12.451], [4.6, 2.807, 12.023], [2.054, 3.031, 14.733], [6.562, 4.777, 5.775], [9.498, 9.625, 10.542], [1.586, 2.847, 11.956], [8.651, 10.066, 9.139], [9.449, 0.382, 8.034], [4.343, 6.039, 6.1], [8.344, 2.953, 5.297], [8.852, 0.444, 11.313], [5.744, 2.838, 9.8], [7.232, 3.709, 17.944], [0.892, 5.282, 6.97], [4.426, 1.811, 6.058], [4.299, 2.592, 7.481], [5.72, 2.302, 5.21], [7.317, 1.546, 23.425], [0.328, 2.721, 19.665], [2.064, 0.403, 23.845], [0.478, 7.92, 19.704], [3.816, 1.553, 23.425], [5.487, 6.674, 20.063], [7.193, 7.839, 19.728], [2.061, 5.657, 23.853], [0.314, 2.806, 21.846], [9.064, 8.096, 23.794], [0.376, 9.298, 13.548], [3.697, 4.068, 18.204], [5.52, 10.209, 18.149], [5.569, 0.403, 23.848], [1.642, 8.656, 15.783], [5.587, 3.682, 20.14], [3.989, 6.652, 17.955], [9.07, 10.438, 18.548], [0.347, 9.386, 18.332], [0.311, 5.332, 22.038], [3.812, 6.807, 23.422], [2.023, 0.173, 18.399], [9.064, 9.464, 22.316], [0.743, 2.378, 16.153], [7.461, 2.719, 19.749], [4.121, 1.073, 18.788], [2.089, 5.432, 18.105], [7.58, 6.326, 18.508], [9.062, 5.655, 23.855], [0.313, 1.549, 23.426], [5.565, 9.468, 22.32], [5.478, 9.234, 20.079], [5.564, 5.659, 23.852], [0.701, 3.881, 17.873], [2.167, 6.684, 19.776], [6.939, 1.184, 18.596], [7.316, 0.081, 22.027], [5.563, 2.845, 23.8], [9.065, 2.841, 23.808], [2.063, 9.47, 22.316], [2.061, 8.098, 23.788], [0.313, 8.058, 21.835], [7.314, 6.804, 23.425], [0.313, 0.085, 22.03], [9.064, 4.214, 22.333], [7.323, 2.804, 21.846], [5.56, 8.099, 23.794], [8.943, 7.617, 14.693], [3.815, 8.059, 21.836], [2.115, 9.217, 20.199], [3.643, 2.776, 19.728], [9.094, 1.424, 19.987], [1.952, 1.515, 19.905], [3.371, 7.938, 16.342], [0.413, 4.597, 13.638], [7.319, 8.053, 21.838], [3.813, 5.331, 22.039], [5.48, 8.605, 16.665], [3.817, 0.085, 22.032], [5.564, 4.219, 22.33], [2.066, 2.844, 23.8], [3.457, 9.154, 18.042], [10.477, 1.198, 14.799], [9.104, 4.019, 19.948], [0.312, 6.806, 23.422], [0.178, 1.405, 18.063], [3.815, 7.842, 19.72], [9.063, 0.398, 23.846], [9.089, 8.838, 20.16], [7.316, 5.331, 22.038], [2.061, 4.217, 22.329], [3.816, 2.806, 21.843], [9.028, 9.823, 14.682], [0.836, 8.455, 11.511], [8.673, 0.298, 16.636], [7.381, 9.225, 18.342], [5.61, 5.241, 18.506], [7.414, 1.981, 16.506], [7.433, 1.974, 14.423], [2.141, 6.202, 16.246], [1.98, 4.008, 20.2], [9.102, 3.481, 13.864], [9.275, 3.4, 16.055], [1.954, 10.433, 14.524], [7.177, 2.508, 12.051], [2.17, 0.926, 16.555], [0.672, 7.127, 14.414], [4.038, 9.306, 14.851], [0.082, 6.433, 18.413], [9.117, 4.962, 17.808], [9.961, 1.511, 11.786], [5.596, 0.608, 16.286]]}, "structure_after_r2SCAN": {"cell_angstrom": [10.5, 10.5, 29.0], "elements": "O O O O O Si Si O Si Si Si Si O O O O O O Si O O O Si O Si Si O Si Si O O O O O O Si O O O O Si O O O O Si Si Si O O O Si Si Si O O O O O O O Si O O O Si O O Si Si O O Hf Hf O Hf Hf O Hf O O O O O Hf O O O O Hf O O Hf Hf Hf Hf Hf O Hf O O Hf Hf O O O O O O O O Hf O O Hf O Hf O O O O O Hf O O Hf O O O O O Hf O O O O Hf O Hf O O O Hf O Yb Yb O O Yb Yb O O O Yb O Yb O O Yb O O Yb O O", "tags": "11100010101011010011110001001100010111001110101101010011110111000111000021212112221112111112212111112221211122222222222121111112212221112112122211111111111111111111", "positions_angstrom": [[7.842, 0.666, 10.048], [0.874, 7.943, 9.412], [9.831, 6.753, 12.365], [3.056, 2.138, 5.267], [9.836, 2.84, 7.56], [6.588, 8.017, 8.516], [8.47, 6.521, 13.228], [6.633, 6.939, 7.312], [2.903, 9.921, 10.084], [5.746, 5.693, 6.824], [5.926, 3.281, 11.28], [9.728, 3.36, 6.005], [8.13, 5.007, 13.7], [2.912, 8.647, 11.011], [7.892, 8.933, 8.362], [6.828, 9.269, 14.437], [4.562, 0.267, 6.434], [6.863, 2.815, 7.5], [6.093, 6.459, 11.344], [1.482, 0.157, 10.724], [8.07, 0.054, 12.669], [6.407, 7.274, 9.959], [1.737, 2.535, 6.1], [1.404, 1.349, 7.177], [3.181, 6.99, 6.68], [1.773, 6.66, 9.168], [0.522, 5.616, 8.509], [4.098, 9.515, 7.301], [0.907, 1.65, 11.049], [2.939, 4.732, 12.923], [2.936, 9.624, 8.452], [5.341, 8.984, 8.19], [10.031, 4.957, 6.13], [2.952, 0.768, 13.041], [1.696, 6.51, 6.279], [4.143, 1.123, 12.075], [3.978, 0.59, 10.539], [2.126, 7.117, 12.958], [3.284, 7.019, 8.314], [5.412, 4.876, 8.186], [5.491, 9.274, 15.247], [0.538, 2.113, 9.563], [6.322, 4.832, 11.237], [1.871, 3.975, 6.869], [5.485, 0.418, 12.719], [6.883, 3.196, 5.905], [1.759, 3.697, 13.35], [6.855, 1.138, 13.003], [3.531, 8.483, 6.178], [4.57, 6.55, 11.874], [0.426, 2.668, 5.145], [3.016, 6.125, 12.031], [5.512, 3.273, 8.3], [0.095, 1.511, 8.132], [2.258, 5.944, 10.586], [7.139, 7.052, 12.434], [4.618, 2.717, 12.075], [1.917, 2.89, 14.768], [6.562, 4.777, 5.775], [9.503, 9.59, 10.536], [1.581, 2.76, 11.984], [8.662, 10.053, 9.129], [9.449, 0.382, 8.034], [4.343, 6.039, 6.1], [8.344, 2.953, 5.297], [8.844, 0.399, 11.307], [5.678, 2.771, 9.79], [7.133, 3.233, 17.857], [0.892, 5.282, 6.97], [4.426, 1.811, 6.058], [4.299, 2.592, 7.481], [5.72, 2.302, 5.21], [7.202, 0.953, 23.283], [0.231, 2.203, 19.536], [1.949, -0.191, 23.702], [0.377, 7.432, 19.561], [3.702, 0.96, 23.282], [5.376, 6.172, 19.916], [7.085, 7.349, 19.584], [1.946, 5.063, 23.71], [0.199, 2.213, 21.704], [8.949, 7.503, 23.651], [0.304, 9.058, 13.477], [3.575, 3.601, 18.106], [5.417, 9.731, 18.021], [5.454, -0.191, 23.705], [1.609, 8.322, 15.734], [5.472, 3.159, 20.021], [3.916, 6.188, 17.787], [8.964, 9.959, 18.401], [0.237, 8.925, 18.225], [0.197, 4.738, 21.895], [3.697, 6.213, 23.28], [1.925, -0.31, 18.197], [8.95, 8.871, 22.173], [0.648, 2.002, 16.071], [7.353, 2.211, 19.63], [4.016, 0.58, 18.653], [2.001, 4.987, 17.921], [7.48, 5.837, 18.4], [8.947, 5.061, 23.713], [0.199, 0.956, 23.283], [5.451, 8.874, 22.177], [5.366, 8.712, 19.942], [5.449, 5.065, 23.709], [0.615, 3.429, 17.81], [2.073, 6.182, 19.589], [6.805, 0.698, 18.497], [7.202, -0.512, 21.885], [5.449, 2.251, 23.657], [8.95, 2.248, 23.665], [1.948, 8.877, 22.174], [1.946, 7.504, 23.646], [0.198, 7.464, 21.693], [7.2, 6.21, 23.282], [0.198, -0.509, 21.887], [8.949, 3.62, 22.19], [7.209, 2.211, 21.704], [5.446, 7.505, 23.652], [8.939, 7.332, 14.624], [3.7, 7.465, 21.694], [2.009, 8.674, 20.077], [3.527, 2.262, 19.59], [8.985, 0.92, 19.834], [1.846, 0.991, 19.726], [3.314, 7.52, 16.18], [0.353, 4.49, 13.629], [7.204, 7.46, 21.695], [3.698, 4.737, 21.897], [5.386, 8.185, 16.524], [3.703, -0.509, 21.889], [5.449, 3.625, 22.187], [1.951, 2.25, 23.657], [3.368, 8.681, 17.918], [10.403, 0.889, 14.693], [9.001, 3.496, 19.861], [0.198, 6.212, 23.279], [0.07, 0.941, 17.921], [3.712, 7.339, 19.564], [8.948, -0.196, 23.703], [8.981, 8.313, 20.036], [7.201, 4.737, 21.896], [1.946, 3.624, 22.186], [3.701, 2.213, 21.7], [8.96, 9.533, 14.546], [0.782, 8.272, 11.476], [8.571, -0.091, 16.527], [7.281, 8.752, 18.222], [5.5, 4.746, 18.378], [7.275, 1.56, 16.419], [7.289, 1.822, 14.378], [2.03, 5.822, 16.117], [1.876, 3.449, 20.114], [9.067, 3.252, 13.776], [9.212, 3.072, 15.97], [1.95, 10.074, 14.404], [7.176, 2.437, 12.002], [2.105, 0.566, 16.433], [0.596, 6.794, 14.354], [3.973, 8.934, 14.712], [-0.014, 5.975, 18.258], [9.032, 4.484, 17.72], [9.923, 1.494, 11.791], [5.522, 0.176, 16.187]]}, "run_times": ["melt and quench of 2 cells with the learned potential PET-MAD, 64 runs (164 atoms): 2,050 to 5,884 s each on 4 vCPUs (AMD EPYC, Intel Xeon).", "r²SCAN relaxation in VASP, 128 runs (164 atoms): 921 to 14,231 s each on 16 vCPUs (AMD EPYC, Intel Xeon).", "HSE06 single point in VASP, 4 runs (164 atoms): 1,206 to 1,840 s each on 16 vCPUs (AMD EPYC)."]}